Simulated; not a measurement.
{"formula": "Ca4Ag3F12", "space_group": "Im-3", "property": "a calculation that gave no result", "of": {"calculation": "the phonons' Boltzmann equation", "settings": {"functional": "r2SCAN", "temperature": 300, "grain": 100}}, "method": {"name": "the phonons' Boltzmann equation, for the crystal as relaxed in r²SCAN", "program": "dft"}, "notes": ["The remaining notes are on the crystal's structure and ground state.", "Without a U, r²SCAN can turn an insulating oxide or halide with moments into a metal.", "r²SCAN can give a metal moments that are too large, or that the real one lacks, and can choose the wrong order."], "caution": "The crystal's structure or ground state is in some doubt; see the notes after the results.", "structure": {"cell": {"a": 8.499}, "sites": [["Ag", "6b", 0, 0.5, 0.5], ["Ca", "8c", 0.25, 0.25, 0.25], ["F", "24g", 0, 0.1914, 0.3156]], "relaxed_in": "r²SCAN", "starting_structure": "a calculated one from the Alexandria database"}, "ground_state": {"method": "r²SCAN", "program": "dft", "energy_above_hull_meV_per_atom": 82, "magnetic_order": "ferromagnetic", "kind_of_order_is_decided_in_this_method": false}, "notes_on_the_results": {"notes": ["The conductivity isn't settled, since in 2 of the first 2 pairs of displaced supercells the electrons settled with other magnetic moments than the crystal's at rest. The supercells have other k-points and another smearing than the ground state, which can change a metal's moments too.", "The remaining notes are on the crystal's structure and ground state.", "The magnetic order is undecided, since the lowest states are too close to rank with confidence."]}, "run_times": {"this_calculation": ["Drawing of randomly displaced supercells: 2 s on 4 vCPUs (AMD EPYC).", "r²SCAN single point, 4 runs (spin-polarised): from 85 s to 2.0 min (both of those: 95 atoms, 12 k-points) on 16 vCPUs (AMD EPYC), summing to 6.5 min.", "Together these used 1.7 vCPU-hours."]}}